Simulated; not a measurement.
{"material": "amorphous SiO₂/largely crystalline HfO₂ with an oxide layer of 75% La and 25% Zr", "family": "dipole layers between amorphous silica and largely crystalline hafnia", "design": {"dopant": "La", "codopant": "Zr", "share": 25}, "added_cations_1e14_per_cm2": {"La": 5.44, "Zr": 1.81}, "method": "Learned potentials made this structure. NEP89 quenched the two films, and PET-MAD relaxed them, and then, with every mass set to 25 u, melted the middle of the stack at 5000 K, held it at 3200 K for 4.5 ps, cooled it to 1400 K in 9 ps and then to 100 K, and relaxed it. r²SCAN at 500 eV (PAW, Γ point, dipole correction) then relaxed it for up to 12 steps, towards 0.12 eV/Å. Atoms tagged 0 stayed where the potentials put them, and those tagged 2 moved as one body. The undoped stacks' and crystalline oxides' values were calculated beforehand in the DFT code, with the same PAW files. A threshold shift is the vacuum step of a blank, which is the same stack with a layer of HfO₂, less this stack's.", "check_against_measurements": "This method missed its check: for six elements, differences between mean shifts were 0.32 V off, where 0.25 was allowed and predicting no change gives 0.44. That supports a large change's direction, and not its size. The other quantities are unchecked. No measured shift was compared for Zr.", "limits": "There is no silicon channel, gate metal or fixed charge, and the layer was put at the interface by hand. The potentials have no explicit long-range electrostatics. PET-MAD's energies favour large dipoles more than r²SCAN's do, so it probably exaggerates differences between layers. The slab's free faces can set its gap. The melt's height is fixed by an assumed volume for each oxide, which the added thickness mostly repeats.", "note": "This is one small glass. Its step scatters from glass to glass by 0.6 to 1.2 V, depending on the layer, so only the mean of many is a prediction. A state's shares are as the DFT code divides it among the atoms, and another division would give other shares.", "zero_of_the_shifts": "The blank only adds HfO₂ to HfO₂, which should shift nothing, yet its vacuum step lies 0.26 ± 0.05 V from that of the stack with no layer, for an unknown cause. So the zero of these shifts is unsure by about that much, and those from the blank were mostly more negative than the measured ones.", "threshold_shift_of_all_cells_V": {"mean": -0.582, "standard_error": 0.071, "cells": 128, "mean_from_the_stack_with_no_layer": -0.317}, "r2SCAN": {"vacuum_step_hafnia_less_silica_eV": -1.028, "slab_gap_eV": 4.336, "highest_filled_state_shares": {"Si": 0.0, "O": 0.95, "Hf": 0.05, "Zr": 0.0, "La": 0.0}, "lowest_empty_state_shares": {"Si": 0.01, "O": 0.38, "Hf": 0.16, "Zr": 0.06, "La": 0.39}, "threshold_shift_V": -0.577, "largest_force_left_eV_per_angstrom": 0.058, "dopants": {"La": {"effective_coordination_number": 4.84, "oxygen_bond_angstrom": 2.378, "share_of_its_oxygens_on_Si": 0.64, "share_of_its_oxygens_on_Hf": 0.44}, "Zr": {"effective_coordination_number": 6.27, "oxygen_bond_angstrom": 2.153, "share_of_its_oxygens_on_Si": 0.31, "share_of_its_oxygens_on_Hf": 0.77}}, "Si_O_Si_bridges": 40, "oxygens_on_one_Si": 16, "O_O_bonds": 0}, "structure_from_the_learned_potentials": {"cell_angstrom": [10.5, 10.5, 30.0], "elements": "Si Si O O Si O O Si O Si Si Si O O O O Si Si O O O O Si O O O O O Si O Si O O O O O Si O Si O Si O O O O O O O O O Si O Si Si Si Si O Si O O O O O Si Si O O O O O O Si O Hf O Hf O O O O O O O O O Hf O Hf Hf O O O O O O Hf Hf O Hf Hf O O O O O O Hf Hf O Hf Hf Hf O O Hf O Hf O O Hf O Hf O O Hf Hf O Hf O O O O O O Hf O O O O Hf O Hf O O O Zr La La O O O O O O La Zr O O La La O O O La O", "tags": "011000010001101000101101010110100101011010111000000101110001111011010101222121111121211212211212111121122221112122212222222212112221112211221111111111111111111111111", "positions_angstrom": [[4.136, 7.156, 6.612], [6.993, 0.353, 11.294], [1.527, 9.326, 12.224], [8.192, 3.64, 8.93], [0.783, 10.255, 6.264], [3.46, 0.611, 9.296], [5.888, 6.121, 8.83], [1.874, 5.793, 11.57], [10.328, 5.417, 8.209], [1.398, 2.364, 6.757], [1.23, 7.497, 6.183], [2.081, 8.284, 13.326], [7.923, 9.606, 10.85], [1.045, 3.868, 6.333], [3.412, 0.555, 11.932], [9.166, 0.664, 9.129], [3.33, 0.616, 7.688], [4.938, 7.411, 9.227], [9.436, 7.626, 9.55], [4.761, 0.127, 7.149], [7.648, 1.882, 11.187], [0.91, 7.909, 14.369], [5.347, 4.935, 7.808], [5.709, 0.457, 10.319], [4.253, 4.158, 8.718], [6.284, 0.122, 12.734], [7.31, 9.97, 7.365], [5.62, 4.796, 11.067], [5.904, 6.376, 11.546], [4.71, 5.647, 6.493], [8.476, 3.198, 10.515], [0.608, 2.029, 8.138], [0.932, 1.259, 5.628], [1.031, 0.776, 10.629], [3.703, 7.352, 8.171], [3.013, 4.821, 10.97], [5.804, 9.42, 7.433], [4.399, 2.619, 10.867], [1.494, 5.58, 17.031], [8.168, 1.87, 6.983], [0.021, 1.51, 9.584], [9.794, 10.191, 6.86], [1.302, 1.195, 13.441], [6.223, 10.314, 17.08], [2.573, 6.91, 12.557], [0.265, 6.257, 5.74], [1.03, 7.616, 7.812], [5.348, 8.243, 6.365], [2.071, 10.156, 7.282], [5.714, 8.797, 8.937], [7.937, 3.423, 7.357], [10.033, 2.775, 10.455], [8.584, 0.428, 7.607], [4.246, 1.033, 10.608], [4.295, 4.129, 10.35], [8.558, 8.094, 10.882], [6.418, 3.913, 7.18], [10.377, 4.962, 6.646], [2.784, 7.264, 5.755], [4.713, 7.255, 10.817], [7.308, 7.009, 11.051], [8.264, 4.305, 11.665], [6.532, 3.841, 17.16], [0.256, 6.779, 8.977], [6.623, 8.817, 16.534], [2.697, 5.853, 16.055], [2.973, 2.084, 7.059], [1.189, 6.497, 10.263], [0.846, 8.879, 5.413], [0.406, 6.837, 17.074], [8.918, 4.305, 6.402], [1.724, 0.422, 12.092], [3.58, 0.292, 24.523], [10.2, 7.29, 23.06], [6.066, 2.041, 22.76], [5.882, 7.289, 19.299], [6.063, 5.54, 22.767], [9.943, 7.294, 20.884], [7.39, 7.271, 20.775], [7.166, 8.919, 18.935], [9.851, 8.98, 18.81], [1.894, 5.589, 18.667], [0.814, 9.039, 22.767], [6.192, 1.713, 14.807], [0.812, 5.541, 22.773], [5.203, 2.589, 16.266], [4.805, 4.067, 15.043], [2.287, 2.041, 24.152], [6.042, 0.154, 19.157], [8.828, 3.789, 24.528], [8.789, 2.046, 22.564], [4.64, 7.257, 20.942], [9.96, 0.251, 20.819], [3.542, 2.048, 22.568], [7.428, 3.803, 20.673], [10.199, 3.79, 23.057], [0.685, 0.326, 19.075], [4.663, 5.54, 18.977], [8.517, 5.532, 20.524], [8.5, 1.989, 20.463], [6.064, 9.04, 22.764], [4.688, 0.419, 20.766], [0.754, 4.118, 16.919], [3.54, 9.038, 22.571], [3.578, 3.79, 24.526], [8.786, 5.539, 22.571], [2.286, 5.539, 24.156], [3.227, 9.056, 20.426], [2.135, 3.821, 20.532], [8.555, 8.996, 20.448], [2.285, 9.039, 24.155], [0.594, 3.705, 19.179], [8.828, 0.293, 24.518], [8.827, 7.29, 24.53], [7.534, 9.039, 24.152], [4.672, 3.733, 20.852], [10.202, 0.291, 23.051], [6.387, 3.789, 24.578], [3.537, 5.539, 22.57], [7.536, 2.041, 24.148], [3.577, 7.289, 24.525], [4.952, 0.291, 23.053], [6.389, 0.292, 24.578], [1.137, 3.789, 24.584], [0.642, 7.344, 19.23], [7.534, 5.539, 24.155], [5.842, 6.205, 13.138], [3.312, 5.526, 20.443], [1.139, 0.291, 24.578], [1.137, 7.292, 24.587], [6.386, 7.291, 24.58], [4.576, 2.296, 18.478], [1.817, 9.006, 18.848], [9.951, 3.779, 20.913], [4.949, 3.79, 23.052], [8.788, 9.036, 22.57], [7.018, 1.96, 19.045], [2.142, 7.237, 20.619], [0.814, 2.042, 22.764], [4.949, 7.288, 23.054], [8.154, 8.308, 16.236], [6.006, 3.812, 19.178], [9.791, 5.459, 18.942], [7.172, 5.627, 18.925], [7.43, 0.188, 20.704], [3.33, 2.075, 20.257], [10.346, 8.915, 16.105], [9.453, 5.887, 13.065], [9.421, 7.914, 12.203], [8.052, 4.889, 14.689], [5.936, 7.383, 17.083], [0.624, 0.401, 16.9], [3.438, 8.873, 14.063], [2.166, 0.346, 20.532], [6.542, 3.69, 13.387], [4.985, 10.486, 14.267], [0.848, 4.961, 12.454], [9.84, 2.077, 18.936], [8.184, 5.587, 16.857], [4.527, 6.666, 15.061], [3.742, 1.194, 15.526], [1.855, 2.071, 18.707], [5.867, 8.89, 15.045], [1.596, 1.967, 15.649], [4.632, 8.993, 19.038]]}, "structure_after_r2SCAN": {"cell_angstrom": [10.5, 10.5, 30.0], "elements": "Si Si O O Si O O Si O Si Si Si O O O O Si Si O O O O Si O O O O O Si O Si O O O O O Si O Si O Si O O O O O O O O O Si O Si Si Si Si O Si O O O O O Si Si O O O O O O Si O Hf O Hf O O O O O O O O O Hf O Hf Hf O O O O O O Hf Hf O Hf Hf O O O O O O Hf Hf O Hf Hf Hf O O Hf O Hf O O Hf O Hf O O Hf Hf O Hf O O O O O O Hf O O O O Hf O Hf O O O Zr La La O O O O O O La Zr O O La La O O O La O", "tags": "011000010001101000101101010110100101011010111000000101110001111011010101222121111121211212211212111121122221112122212222222212112221112211221111111111111111111111111", "positions_angstrom": [[4.136, 7.156, 6.612], [6.985, 0.288, 11.324], [1.626, 9.142, 11.986], [8.192, 3.64, 8.93], [0.783, 10.255, 6.264], [3.46, 0.611, 9.296], [5.888, 6.121, 8.83], [1.892, 5.718, 11.521], [10.328, 5.417, 8.209], [1.398, 2.364, 6.757], [1.23, 7.497, 6.183], [2.178, 8.207, 13.179], [7.918, 9.573, 10.82], [1.045, 3.868, 6.333], [3.317, 0.574, 11.9], [9.166, 0.664, 9.129], [3.33, 0.616, 7.688], [4.938, 7.411, 9.227], [9.488, 7.644, 9.578], [4.761, 0.127, 7.149], [7.63, 1.824, 11.117], [1.025, 7.773, 14.202], [5.347, 4.935, 7.808], [5.66, 0.332, 10.411], [4.253, 4.158, 8.718], [6.394, 0.147, 12.814], [7.31, 9.97, 7.365], [5.658, 4.727, 10.953], [6.013, 6.268, 11.47], [4.71, 5.647, 6.493], [8.489, 3.127, 10.466], [0.608, 2.029, 8.138], [0.932, 1.259, 5.628], [1.012, 0.65, 10.519], [3.703, 7.352, 8.171], [3.001, 4.69, 10.965], [5.804, 9.42, 7.433], [4.488, 2.563, 10.854], [1.31, 5.209, 16.654], [8.168, 1.87, 6.983], [0.027, 1.475, 9.559], [9.794, 10.191, 6.86], [1.064, 0.922, 13.29], [5.996, 9.816, 16.48], [2.706, 6.785, 12.491], [0.265, 6.257, 5.74], [1.03, 7.616, 7.812], [5.348, 8.243, 6.365], [2.071, 10.156, 7.282], [5.714, 8.797, 8.937], [7.937, 3.423, 7.357], [10.052, 2.724, 10.455], [8.584, 0.428, 7.607], [4.225, 0.988, 10.63], [4.31, 4.065, 10.334], [8.589, 8.09, 10.9], [6.418, 3.913, 7.18], [10.377, 4.962, 6.646], [2.784, 7.264, 5.755], [4.808, 7.216, 10.828], [7.41, 6.926, 10.985], [8.24, 4.243, 11.575], [6.34, 3.654, 16.836], [0.256, 6.779, 8.977], [6.517, 8.275, 16.081], [2.532, 5.248, 15.672], [2.973, 2.084, 7.059], [1.236, 6.458, 10.224], [0.846, 8.879, 5.413], [0.283, 6.506, 16.659], [8.918, 4.305, 6.402], [1.678, 0.258, 11.967], [3.411, -0.036, 24.104], [10.031, 6.962, 22.641], [5.897, 1.712, 22.34], [5.714, 6.958, 18.893], [5.895, 5.211, 22.348], [9.774, 6.976, 20.471], [7.214, 6.988, 20.376], [7.008, 8.596, 18.45], [9.7, 8.653, 18.399], [1.73, 5.247, 18.278], [0.646, 8.71, 22.348], [6.143, 1.579, 14.866], [0.644, 5.213, 22.354], [4.911, 2.562, 15.962], [4.71, 3.917, 14.554], [2.118, 1.713, 23.732], [5.872, -0.198, 18.706], [8.66, 3.461, 24.109], [8.62, 1.717, 22.145], [4.464, 6.951, 20.523], [9.77, -0.083, 20.418], [3.373, 1.719, 22.148], [7.271, 3.455, 20.284], [10.031, 3.462, 22.638], [0.515, -0.003, 18.7], [4.491, 5.225, 18.59], [8.355, 5.219, 20.134], [8.298, 1.646, 20.047], [5.896, 8.711, 22.345], [4.537, 0.1, 20.303], [0.466, 3.793, 16.603], [3.372, 8.71, 22.152], [3.409, 3.462, 24.107], [8.618, 5.211, 22.152], [2.117, 5.211, 23.737], [3.067, 8.736, 19.998], [1.962, 3.498, 20.145], [8.386, 8.666, 20.017], [2.117, 8.71, 23.736], [0.415, 3.373, 18.809], [8.66, -0.036, 24.099], [8.658, 6.962, 24.111], [7.366, 8.71, 23.733], [4.498, 3.425, 20.472], [10.034, -0.038, 22.632], [6.218, 3.461, 24.158], [3.368, 5.211, 22.151], [7.368, 1.713, 23.729], [3.408, 6.961, 24.106], [4.784, -0.038, 22.634], [6.221, -0.036, 24.158], [0.968, 3.46, 24.164], [0.487, 7.021, 18.822], [7.366, 5.21, 23.736], [6.025, 5.986, 13.041], [3.134, 5.205, 20.037], [0.971, -0.037, 24.159], [0.968, 6.964, 24.168], [6.218, 6.962, 24.161], [4.349, 2.118, 18.095], [1.664, 8.69, 18.443], [9.772, 3.457, 20.514], [4.78, 3.462, 22.633], [8.62, 8.708, 22.15], [6.812, 1.62, 18.604], [1.972, 6.917, 20.208], [0.646, 1.714, 22.345], [4.781, 6.96, 22.635], [8.053, 7.738, 15.924], [5.839, 3.517, 18.826], [9.646, 5.156, 18.579], [7.004, 5.314, 18.602], [7.232, -0.162, 20.254], [3.159, 1.768, 19.852], [10.165, 8.656, 15.725], [9.356, 5.79, 12.94], [9.393, 7.948, 12.262], [8.16, 4.444, 14.454], [5.731, 6.962, 16.7], [0.412, 0.087, 16.582], [3.466, 8.838, 13.947], [2.006, 0.026, 20.138], [6.57, 3.366, 13.186], [5.124, 10.243, 14.415], [0.82, 4.953, 12.399], [9.653, 1.747, 18.556], [8.121, 5.232, 16.54], [4.324, 6.329, 14.657], [3.639, 1.011, 15.335], [1.677, 1.751, 18.308], [5.925, 8.367, 14.55], [1.428, 1.711, 15.423], [4.465, 8.67, 18.596]]}, "run_times": ["melt and quench of 2 cells with the learned potential PET-MAD, 64 runs (165 atoms): 2,070 to 5,464 s each on 4 vCPUs (AMD EPYC, Intel Xeon).", "r²SCAN relaxation, 128 runs (165 atoms): 116 to 907 s each on 16 vCPUs (AMD EPYC, Intel Xeon).", "HSE06 single point, 4 runs (165 atoms): 551 to 879 s each on 16 vCPUs (AMD EPYC, Intel Xeon)."]}